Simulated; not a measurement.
{"formula": "SmPt2Si2", "space_group": "P4/nmm", "property": "Bader charges", "method": {"name": "r²SCAN, with Bader's analysis of the density", "program": "our DFT code", "known_error": "In our tests on ten compounds of lanthanides with 4f in the core, our DFT code's charge on the lanthanide was 0.03 to 0.08 e higher than VASP's, and no other element's differed by more."}, "notes": ["Sites are numbered by element in the order of the structure's list, and are given only where an element's atoms differ by 0.05 e or more.", "A Bader charge is not an oxidation state: in a salt it's usually smaller, and in an alloy it also counts how the atoms share the space.", "Our own script averages the atoms' charges, and gives any maximum of the density on a bond between two like atoms of a non-metal or metalloid to those atoms.", "Electrons between the atoms, as in an electride, count as an atom's unless the density has a maximum there.", "The values leave out spin–orbit coupling.", "The remaining notes are on the crystal's structure and ground state.", "Sm is calculated as trivalent, with its 4f electrons held in the core, so their moment and levels are left out. Its PAW file is pslibrary's, regenerated with an added f projector that was set by agreement with VASP.", "The ground state's values with spin–orbit coupling are our DFT code's without it, plus the changes that VASP finds in r²SCAN, since our DFT code can't add it with our PAW files that hold 4f electrons in the core."], "values": {"mean_charges_e": {"Sm": 1.68, "Pt": -1.75, "Si": 0.91}, "charges_of_unlike_sites_e": {"Pt1": -1.3, "Pt2": -2.2, "Si1": 1.0, "Si2": 0.82}, "mean_basin_volumes_Å3": {"Sm": 17.4, "Pt": 23.3, "Si": 11.7}}, "structure": {"origin_choice": 2, "cell": {"a": 4.224, "c": 9.8}, "sites": [["Sm", "2c", 0.25, 0.25, 0.255], ["Pt", "2a", 0.75, 0.25, 0], ["Pt", "2c", 0.25, 0.25, 0.6219], ["Si", "2b", 0.75, 0.25, 0.5], ["Si", "2c", 0.25, 0.25, 0.868]], "relaxed_in": "r²SCAN", "starting_structure": "a calculated one from the Materials Project"}, "ground_state": {"method": "r²SCAN", "program": "our DFT code", "energy_above_hull_meV_per_atom": 0, "magnetic_order_without_4f_moments": "none"}, "run_times": {"this_property": ["Our DFT code, r²SCAN single point with Bader charges (10 atoms, 486 k-points): 78 s on 4 vCPUs (Intel Xeon)."]}}